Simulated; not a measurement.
{"material": "amorphous Al₈₅Mg₉Hf₆ oxide", "family": "amorphous high-κ oxides", "design": {"base": "Al", "second": "Hf", "second_percent": 6, "third": "Mg", "third_percent": 9, "fourth": null, "fourth_percent": 0, "nitrogen": 0}, "nominal_atomic_percent": {"Al": 34.21, "Hf": 2.41, "Mg": 3.62, "O": 59.76}, "method": "One cell of this glass, which learned potentials quenched from the melt and DFT then relaxed. One cell's values scatter about the glass's. Springs kept the hot anions from pairing. So fast a quench leaves more disorder than a real glass has, and the composition may really crystallise or unmix. VASP then calculated the cells in r²SCAN+rVV10 at one k-point, without spin. A cell counts as relaxed if no force is over 0.15 eV/Å. A learned potential proposes how the ions follow a strain or a field, and directions in which it slides are pinned. That can leave one cell's modulus a fifth too high. The moduli are Voigt's averages, an upper bound. Neighbours are counted within 1.32 times the cation's usual distance to its three nearest anions, and their means are over the cations. The mean bond length averages each kind of bond's median. The formation energy is from the elements' crystals and molecules, whose runs had their own cutoff and k-meshes, with no correction. The electrons' responses are plain r²SCAN's. The spectrum is of independent electrons on a finer mesh, with the empty bands raised by HSE06's shift. Tauc's line is fitted where α is 30,000 to 200,000 per cm, and no gap is given where it ends well below the cells' lowest transitions. The index is at 633 nm, from ε∞ in a finite field, with that spectrum's dispersion.", "check_against_measurements": {"summary": "Against measurements on dense films and bulk glasses of oxides and oxynitrides, this method's mean error, and its root-mean-square error in a change, were: density 1% low and 5% (45 cases); Young's modulus 18% low and 21% (29 cases); index 1% high and 3% (34 cases); dielectric constant κ 3% low and 37% (76 cases); Tauc gap 13% low and 23% (31 cases, and 1 with no value). Over amorphous materials of all sorts, they were 1% high and 2% for 50 bond lengths, and 1% high and 13% for 53 coordination numbers. No formation energy or thermal conductivity was compared.", "properties": {"density": {"bar": "met", "least_change_taken_as_resolved": "12%"}, "Young's modulus": {"bar": "missed, with an error in a change of 21% (23% among films), against a bar of 11% and 64% for predicting no change", "least_change_taken_as_resolved": "26%"}, "refractive index": {"bar": "missed, with an error in a change of 4.1% among films, against a bar of 3.5% and 19% for predicting no change", "least_change_taken_as_resolved": "7%"}, "dielectric constant κ": {"bar": "missed, with an error in a change of 37% (45% among films), against a bar of 15% and 90% for predicting no change", "least_change_taken_as_resolved": "57%"}, "Tauc gap": {"bar": "missed, with an error in a change of 23%, against a bar of 9% and 39% for predicting no change", "least_change_taken_as_resolved": "26%"}, "mean bond length": {"bar": "missed, with an error in a change of 2.7% among films, against a bar of 2% and 22% for predicting no change", "least_change_taken_as_resolved": "4%"}, "mean coordination number": {"bar": "missed, with an error in a change of 13% (15% among films), against a bar of 10% and 69% for predicting no change", "least_change_taken_as_resolved": "17%"}}}, "atoms_in_the_cell": {"Al": 34, "Hf": 3, "Mg": 3, "O": 60}, "density_g_per_cm3": 3.753, "youngs_modulus_gpa": 155.473, "mean_coordination": 4.725, "mean_bond_length_angstrom": 1.855, "formation_energy_ev_per_atom": -3.261, "static_dielectric_constant": 9.629, "refractive_index": 1.708, "tauc_gap_ev": 5.84, "bulk_modulus_gpa": 123.292, "shear_modulus_gpa": 60.269, "electronic_dielectric_constant": 2.869, "hse06_gap_between_levels_at_gamma_ev": 5.369, "failures": [], "structure_from_the_learned_potential": {"cubic_cell_side_angstrom": 10.328, "positions_angstrom": {"Al": [[9.261, 1.323, 3.447], [9.838, 2.87, 1.004], [10.168, 9.628, 1.033], [4.377, 0.235, 3.014], [2.992, 2.179, 4.121], [5.384, 2.578, 1.149], [1.522, 5.699, 4.735], [2.388, 4.456, 7.609], [2.772, 8.951, 0.547], [4.121, 4.872, 3.133], [0.454, 2.046, 8.565], [3.867, 7.656, 2.907], [5.767, 6.407, 0.74], [1.802, 0.648, 6.526], [3.238, 4.395, 0.109], [5.21, 4.596, 8.449], [7.375, 0.937, 1.481], [3.261, 9.339, 8.079], [8.869, 7.207, 7.619], [8.906, 5.834, 0.232], [8.068, 9.347, 9.257], [5.399, 8.68, 5.468], [8.305, 4.702, 7.556], [5.329, 9.563, 0.357], [9.629, 8.234, 3.945], [4.335, 5.897, 5.704], [5.663, 7.564, 8.25], [2.264, 1.529, 0.771], [0.882, 6.936, 1.903], [0.667, 8.163, 6.45], [1.292, 6.787, 9.214], [0.036, 2.972, 6.025], [3.797, 1.747, 8.784], [7.347, 6.178, 4.867]], "Hf": [[6.38, 2.978, 4.391], [7.473, 2.188, 8.679], [8.475, 0.295, 6.087]], "Mg": [[9.344, 4.643, 3.402], [1.478, 3.944, 2.466], [5.342, 0.978, 6.509]], "O": [[3.451, 0.755, 7.265], [9.027, 3.154, 7.38], [9.276, 1.92, 5.113], [2.261, 5.276, 9.19], [4.241, 9.136, 1.705], [4.97, 5.006, 10.154], [8.009, 0.344, 8.1], [10.225, 8.358, 2.271], [8.115, 6.049, 6.468], [1.294, 3.006, 0.777], [9.453, 2.185, 9.726], [9.299, 8.693, 6.582], [5.566, 1.567, 8.516], [3.92, 10.116, 9.694], [10.125, 2.75, 2.801], [5.254, 7.822, 9.975], [6.819, 4.084, 8.245], [3.846, 3.534, 8.078], [1.171, 3.269, 7.447], [1.531, 10.181, 0.9], [5.287, 3.547, 2.565], [0.218, 4.511, 5.196], [2.622, 5.573, 6.302], [7.38, 7.996, 8.317], [0.192, 0.927, 7.197], [4.329, 9.058, 4.098], [5.779, 6.997, 5.245], [1.711, 1.675, 5.164], [5.018, 6.061, 7.53], [3.853, 2.582, 0.209], [3.314, 6.402, 4.141], [9.121, 4.439, 1.23], [6.999, 2.366, 0.394], [5.509, 0.831, 1.695], [3.003, 4.916, 1.689], [2.017, 1.489, 9.246], [7.604, 4.526, 4.276], [2.446, 7.644, 1.746], [8.898, 5.752, 8.807], [2.968, 1.311, 2.516], [0.415, 6.996, 7.718], [6.879, 2.09, 6.136], [7.058, 9.889, 0.276], [6.612, 9.864, 5.7], [0.731, 7.467, 4.864], [2.417, 8.173, 9.277], [0.724, 5.655, 3.034], [7.472, 1.672, 3.144], [4.613, 1.447, 4.473], [9.633, 9.03, 9.835], [9.177, 0.653, 1.649], [1.985, 9.223, 6.77], [2.734, 3.868, 3.934], [0.284, 6.535, 0.309], [5.053, 6.44, 2.34], [8.382, 7.078, 3.865], [7.446, 6.582, 0.681], [9.312, 9.96, 4.243], [4.709, 8.673, 7.215], [5.028, 4.478, 4.931]]}}, "structure_relaxed_by_dft": {"cubic_cell_side_angstrom": 10.322, "positions_angstrom": {"Al": [[9.264, 1.32, 3.436], [9.856, 2.893, 0.99], [10.159, 9.615, 1.028], [4.371, 0.237, 3.016], [2.986, 2.184, 4.123], [5.381, 2.58, 1.157], [1.528, 5.698, 4.732], [2.391, 4.448, 7.602], [2.771, 8.945, 0.546], [4.128, 4.882, 3.133], [0.439, 2.046, 8.544], [3.862, 7.66, 2.909], [5.754, 6.393, 0.744], [1.8, 0.651, 6.523], [3.218, 4.373, 0.114], [5.21, 4.581, 8.448], [7.371, 0.934, 1.482], [3.251, 9.331, 8.075], [8.851, 7.192, 7.613], [8.898, 5.832, 0.227], [8.059, 9.338, 9.243], [5.395, 8.682, 5.47], [8.307, 4.678, 7.534], [5.321, 9.56, 0.357], [9.634, 8.246, 3.937], [4.335, 5.895, 5.71], [5.648, 7.552, 8.252], [2.26, 1.525, 0.762], [0.886, 6.921, 1.897], [0.655, 8.157, 6.45], [1.291, 6.775, 9.204], [0.061, 2.957, 6.004], [3.795, 1.739, 8.78], [7.337, 6.188, 4.857]], "Hf": [[6.386, 2.987, 4.389], [7.47, 2.181, 8.687], [8.477, 0.315, 6.081]], "Mg": [[9.355, 4.602, 3.41], [1.5, 3.945, 2.465], [5.341, 0.995, 6.508]], "O": [[3.45, 0.752, 7.256], [9.044, 3.126, 7.397], [9.254, 1.95, 5.095], [2.258, 5.263, 9.183], [4.232, 9.14, 1.708], [4.964, 4.986, 10.155], [8.008, 0.343, 8.091], [10.227, 8.345, 2.265], [8.102, 6.033, 6.457], [1.321, 3.034, 0.76], [9.458, 2.168, 9.738], [9.283, 8.688, 6.588], [5.562, 1.556, 8.512], [3.911, 10.114, 9.689], [10.15, 2.732, 2.78], [5.237, 7.813, 9.977], [6.817, 4.067, 8.228], [3.847, 3.52, 8.069], [1.185, 3.255, 7.43], [1.525, 10.177, 0.9], [5.283, 3.55, 2.572], [0.225, 4.504, 5.188], [2.623, 5.572, 6.3], [7.362, 7.989, 8.306], [0.18, 0.923, 7.175], [4.326, 9.057, 4.098], [5.766, 6.996, 5.251], [1.696, 1.689, 5.165], [5.012, 6.049, 7.532], [3.854, 2.569, 0.21], [3.307, 6.401, 4.139], [9.122, 4.444, 1.237], [6.988, 2.37, 0.398], [5.508, 0.834, 1.709], [3.01, 4.92, 1.693], [2.01, 1.491, 9.229], [7.605, 4.542, 4.251], [2.445, 7.641, 1.749], [8.882, 5.734, 8.795], [2.962, 1.32, 2.514], [0.408, 6.983, 7.713], [6.879, 2.101, 6.138], [7.044, 9.892, 0.261], [6.607, 9.869, 5.695], [0.724, 7.464, 4.86], [2.411, 8.163, 9.274], [0.722, 5.644, 3.031], [7.475, 1.68, 3.141], [4.606, 1.455, 4.475], [9.62, 9.012, 9.827], [9.158, 0.621, 1.662], [1.973, 9.22, 6.77], [2.739, 3.877, 3.943], [0.285, 6.523, 0.304], [5.054, 6.443, 2.351], [8.332, 7.158, 3.888], [7.434, 6.57, 0.671], [9.353, 9.972, 4.256], [4.698, 8.66, 7.211], [5.033, 4.475, 4.939]]}}, "run_times": ["melt and quench on the learned potential PET-MAD-S 1.6 (with VASP's single points, to correct its pressure), 6 runs (99 to 100 atoms): 5,921 to 9,956 s each on 4 vCPUs (AMD EPYC).", "r²SCAN+rVV10 relaxation in VASP, 6 runs (99 to 100 atoms): 208 to 399 s each on 16 vCPUs (AMD EPYC, Intel Xeon).", "r²SCAN response to a field in VASP, 4 runs (99 to 100 atoms): 483 to 1,005 s each on 16 vCPUs (AMD EPYC, Intel Xeon).", "r²SCAN+rVV10 force constants in VASP, 4 runs (99 to 100 atoms): 478 to 886 s each on 16 vCPUs (AMD EPYC).", "r²SCAN+rVV10 elastic constants in VASP, 6 runs (99 to 100 atoms): 649 to 1,385 s each on 16 vCPUs (AMD EPYC).", "HSE06 levels in VASP, 4 runs (99 to 100 atoms): 119 to 130 s each on 16 vCPUs (AMD EPYC).", "r²SCAN optical spectrum in VASP, 4 runs (99 to 100 atoms): 450 to 722 s each on 16 vCPUs (AMD EPYC)."]}